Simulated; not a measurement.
{"material": "amorphous Sb₄₅Te₅₅", "family": "selector and phase-change alloys", "design": {"base": "Sb", "second": "Te", "second_percent": 55, "third": null, "third_percent": 0, "fourth": null, "fourth_percent": 0}, "nominal_atomic_percent": {"Sb": 45.0, "Te": 55.0}, "method": "One cell of this glass, which learned potentials quenched from the melt and DFT then relaxed. One cell's values scatter about the glass's. The melts were cooled under a load, which was chosen to bring six trial glasses near their measured densities. So fast a quench leaves more disorder than a real glass has, and the composition may really crystallise or unmix. The cells were relaxed in r²SCAN+rVV10 at one k-point, without spin, first by VASP and then more tightly by our DFT code, which moved this cell's atoms by up to 0.59 Å. The density, the neighbours, the spectrum and HSE06's levels are our DFT code's, of the cells as it left them. The moduli, the formation energy and any dielectric constant are VASP's, of the cells as VASP had left them. A cell counts as relaxed if no force is over 0.15 eV/Å. A learned potential proposes how the ions follow a strain or a field, and directions in which it slides are pinned. That can leave one cell's modulus a fifth too high. The moduli are Voigt's averages, an upper bound. Neighbours are counted within 0.4 Å of the sum of their covalent radii but not across four-membered rings, and their means are over the atoms. The mean bond length averages each kind of bond's median. The formation energy is from the elements' crystals and molecules, whose runs had their own cutoff and k-meshes, with no correction. The electrons' responses are plain r²SCAN's. The spectrum is our DFT code's, of independent electrons on a 2×2×2 mesh, with the empty bands raised by HSE06's shift. Tauc's line is fitted where α is 100,000 to 400,000 per cm. The index is at 1550 nm, from that spectrum alone. The index leaves out the defects' absorption, below the Tauc gap or under 0.25 eV in r²SCAN. From that cut up to the foot of the range of Tauc's fit, or to 0.2 eV above the cut if that is higher, ε₂ is capped by a curve of Tauc's form, (1 − cut/E)², which is scaled to meet the spectrum there, so that ε₂ falls to zero with no step. That shape is a choice. The cut, and the share of ε₂ that the cap keeps, are the whole glass's. A nearly gapless cell's index can be a fifth from the others'. In plain r²SCAN this cell's gap is 0.60 eV at Γ, but 0.43 eV on the spectrum's mesh, so a gap at Γ overstates its band gap.", "check_against_measurements": {"summary": "Against measurements on chalcogenide films and glasses, this method's mean error, and its root-mean-square error in a change, were: density 3% low and 4% (32 cases, and 1 with no value); Young's modulus 14% low and 20% (32 cases); index 7% high and 11% (18 cases); dielectric constant κ 4% high and 24% (8 cases, and 2 with no value); Tauc gap 22% low and 29% (27 cases). Over amorphous materials of all sorts, they were 1% high and 2% for 50 bond lengths, and 1% high and 13% for 53 coordination numbers. Between like materials the Tauc gap did no better than predicting no change. There were too few cases to judge dielectric constant κ. No formation energy or thermal conductivity was compared. The check didn't have the cap on the spectrum, or our DFT code's relaxation, spectra and levels, so the errors with those are untested.", "properties": {"density": {"bar": "met", "least_change_taken_as_resolved": "10%"}, "Young's modulus": {"bar": "missed, with an error in a change of 20%, against a bar of 13% and 44% for predicting no change", "least_change_taken_as_resolved": "22%"}, "refractive index": {"bar": "missed, with an error in a change of 11%, against a bar of 3.5% and 22% for predicting no change", "least_change_taken_as_resolved": "13%"}, "mean bond length": {"bar": "missed, with an error in a change of 2.7% among films, against a bar of 2% and 22% for predicting no change", "least_change_taken_as_resolved": "4%"}, "mean coordination number": {"bar": "missed, with an error in a change of 13% (15% among films), against a bar of 10% and 69% for predicting no change", "least_change_taken_as_resolved": "17%"}}, "failed": {"Tauc gap, between like materials": "an error in a change of 29%, against a bar of 9% and 24% for predicting no change"}}, "atoms_in_the_cell": {"Sb": 44, "Te": 54}, "density_g_per_cm3": 5.89, "youngs_modulus_gpa": null, "mean_coordination": 2.633, "mean_bond_length_angstrom": 2.891, "formation_energy_ev_per_atom": 0.006, "refractive_index": 4.907, "tauc_gap_ev": 0.735, "bulk_modulus_gpa": null, "shear_modulus_gpa": null, "hse06_gap_between_levels_at_gamma_ev": 0.815, "failures": ["It gave no response to a field. As VASP had left it, its Born charges missed their sum rule by over 0.1 e an atom, as a stalled run's can, and it is left out."], "structure_from_the_learned_potential": {"cubic_cell_side_angstrom": 14.858, "positions_angstrom": {"Sb": [[12.969, 6.087, 0.706], [13.531, 9.86, 3.759], [11.783, 10.958, 11.187], [12.541, 6.586, 8.905], [1.134, 8.1, 0.87], [6.992, 12.151, 8.338], [11.866, 13.908, 14.012], [8.442, 4.985, 10.231], [4.947, 9.304, 3.357], [1.218, 14.036, 3.45], [0.735, 3.788, 2.74], [0.715, 7.799, 3.708], [11.338, 11.219, 0.144], [14.687, 8.24, 10.006], [5.194, 14.413, 8.192], [7.192, 8.184, 7.459], [3.731, 9.748, 9.283], [11.528, 3.526, 0.094], [2.019, 5.708, 7.812], [7.611, 6.06, 0.146], [7.329, 12.697, 13.817], [11.343, 10.617, 7.147], [10.25, 7.382, 4.753], [5.36, 2.554, 0.651], [3.32, 2.265, 4.939], [4.368, 10.355, 13.616], [2.316, 11.699, 1.898], [8.457, 1.148, 5.936], [0.388, 10.662, 13.353], [9.63, 1.539, 13.123], [8.418, 7.579, 11.529], [5.287, 2.387, 11.438], [6.02, 4.004, 7.347], [2.113, 1.258, 13.496], [12.393, 0.601, 6.553], [9.465, 11.769, 2.231], [7.035, 5.686, 3.778], [12.823, 2.118, 2.283], [5.696, 14.368, 3.142], [1.152, 14.646, 7.298], [10.792, 14.003, 10.293], [14.56, 3.505, 10.478], [4.011, 8.23, 0.809], [4.219, 13.584, 10.831]], "Te": [[1.452, 8.571, 7.533], [10.185, 13.753, 7.53], [6.123, 11.036, 10.834], [11.284, 8.756, 2.416], [9.128, 10.555, 13.37], [13.908, 14.764, 0.99], [8.605, 14.254, 0.99], [5.302, 0.323, 13.524], [14.393, 2.425, 13.144], [7.803, 8.043, 2.193], [7.613, 3.561, 12.877], [1.612, 5.615, 10.746], [7.235, 1.5, 8.666], [13.925, 13.038, 12.258], [8.152, 14.329, 11.548], [0.309, 1.848, 5.317], [0.851, 5.31, 0.125], [2.456, 1.118, 10.673], [5.562, 11.707, 1.871], [5.145, 10.662, 6.825], [2.188, 12.119, 9.459], [2.571, 5.116, 4.504], [12.602, 8.197, 6.179], [3.597, 13.93, 5.053], [5.633, 5.315, 9.863], [2.61, 12.636, 13.816], [10.712, 0.719, 3.778], [11.065, 1.953, 10.719], [3.713, 3.788, 13.43], [8.921, 5.846, 7.385], [10.267, 3.65, 4.513], [14.357, 11.261, 1.264], [11.517, 12.767, 3.837], [12.955, 8.75, 12.568], [9.895, 9.56, 9.285], [6.312, 2.466, 4.36], [7.498, 13.426, 5.066], [11.072, 2.989, 7.271], [2.902, 1.59, 1.814], [13.385, 5.625, 3.454], [2.427, 10.172, 4.421], [12.409, 5.102, 11.392], [9.17, 3.815, 1.685], [13.848, 0.311, 9.04], [4.998, 5.336, 1.831], [2.569, 8.79, 12.1], [5.21, 6.767, 5.794], [8.621, 9.624, 5.453], [14.201, 4.78, 7.372], [13.619, 10.923, 8.958], [3.45, 2.763, 7.759], [5.96, 7.363, 12.967], [10.072, 6.825, 13.65], [14.751, 12.69, 5.684]]}}, "structure_relaxed_by_dft": {"cubic_cell_side_angstrom": 15.114, "positions_angstrom": {"Sb": [[13.179, 5.881, 0.773], [13.683, 10.061, 4.058], [11.779, 11.148, 11.228], [12.79, 6.817, 9.165], [0.622, 8.467, 0.933], [7.158, 12.328, 8.442], [12.268, 14.085, 14.109], [8.668, 5.245, 10.392], [4.843, 9.437, 3.18], [1.271, 14.313, 3.583], [0.701, 3.792, 2.861], [0.562, 7.971, 3.769], [11.622, 11.393, 15.08], [14.916, 8.623, 10.057], [5.349, 14.603, 8.382], [7.294, 8.163, 7.498], [3.97, 9.971, 9.321], [11.794, 3.332, 0.181], [1.993, 5.999, 7.924], [7.799, 6.116, 0.097], [7.375, 13.044, 14.098], [11.506, 10.667, 7.239], [10.363, 7.555, 4.645], [5.177, 2.773, 0.977], [3.439, 2.393, 5.135], [4.301, 10.609, 13.955], [2.285, 11.99, 2.083], [8.828, 1.04, 6.374], [0.359, 11.024, 13.513], [9.796, 1.302, 13.15], [8.572, 7.814, 11.85], [5.725, 1.915, 12.204], [6.175, 4.009, 7.588], [2.038, 1.198, 13.608], [12.784, 0.674, 6.474], [9.759, 12.023, 2.059], [7.049, 5.65, 3.807], [13.041, 1.925, 2.391], [5.825, 14.665, 3.451], [1.289, 14.856, 7.378], [11.559, 14.531, 10.12], [15.035, 3.729, 10.606], [3.512, 8.565, 0.72], [4.301, 13.764, 11.002]], "Te": [[1.423, 8.813, 7.577], [10.481, 14.02, 7.554], [6.27, 11.085, 10.852], [11.56, 8.992, 2.503], [9.413, 10.922, 13.421], [14.17, 14.953, 0.912], [8.801, 14.51, 0.963], [5.168, 0.102, 14.325], [14.678, 2.48, 13.169], [8.028, 7.94, 2.331], [7.887, 3.463, 13.214], [1.787, 5.932, 10.813], [7.376, 1.467, 8.866], [14.327, 13.4, 12.304], [8.151, 14.529, 11.775], [0.354, 1.981, 5.851], [0.877, 5.339, 0.431], [2.548, 0.936, 10.865], [5.555, 11.922, 1.973], [5.307, 10.871, 6.888], [2.388, 12.332, 9.478], [2.575, 5.105, 4.546], [12.709, 8.272, 6.287], [3.593, 14.174, 5.254], [5.858, 5.255, 10.124], [2.555, 12.856, 14.14], [10.84, 0.658, 3.789], [10.919, 2.063, 10.653], [3.807, 3.603, 13.669], [9.12, 5.923, 7.594], [10.377, 3.637, 4.355], [14.662, 11.272, 1.482], [11.696, 12.995, 3.824], [13.099, 9.105, 12.583], [10.066, 9.654, 9.419], [6.253, 2.427, 4.514], [7.637, 13.625, 5.291], [11.273, 2.96, 7.201], [2.735, 1.721, 1.951], [13.549, 5.737, 3.559], [2.476, 10.349, 4.485], [12.914, 5.27, 11.568], [9.409, 3.801, 1.611], [14.046, 0.51, 9.083], [5.053, 5.593, 1.805], [2.424, 9.328, 12.228], [5.341, 6.776, 5.865], [8.706, 9.681, 5.564], [14.403, 5.068, 7.578], [13.799, 11.164, 8.989], [3.585, 2.965, 7.937], [6.138, 7.568, 13.266], [10.256, 6.808, 13.864], [15.081, 12.958, 5.774]]}}, "structure_as_vasp_had_left_it": {"cubic_cell_side_angstrom": 15.09, "positions_angstrom": {"Sb": [[13.1, 5.929, 0.804], [13.652, 10.079, 4.036], [11.889, 11.07, 11.267], [12.772, 6.782, 9.12], [0.62, 8.47, 0.907], [7.113, 12.342, 8.455], [12.227, 14.056, 14.075], [8.647, 5.111, 10.379], [4.86, 9.356, 3.178], [1.247, 14.294, 3.606], [0.676, 3.806, 2.846], [0.572, 7.983, 3.757], [11.65, 11.348, 0.018], [14.944, 8.526, 10.081], [5.26, 14.587, 8.463], [7.29, 8.18, 7.502], [3.942, 9.956, 9.295], [11.729, 3.378, 0.15], [2.01, 5.99, 7.873], [7.834, 6.074, 0.081], [7.498, 12.879, 14.028], [11.482, 10.682, 7.271], [10.362, 7.529, 4.73], [5.195, 2.706, 0.813], [3.328, 2.389, 5.178], [4.392, 10.541, 13.98], [2.331, 11.992, 2.095], [8.545, 1.056, 6.21], [0.474, 11.023, 13.519], [9.692, 1.329, 13.161], [8.55, 7.7, 11.781], [5.434, 2.311, 11.855], [6.153, 4.062, 7.509], [2.038, 1.215, 13.627], [12.608, 0.677, 6.518], [9.781, 11.965, 2.117], [7.125, 5.629, 3.797], [12.988, 1.961, 2.368], [5.714, 14.681, 3.401], [1.169, 14.864, 7.423], [11.363, 14.388, 10.175], [14.988, 3.671, 10.58], [3.527, 8.469, 0.72], [4.3, 13.702, 11.115]], "Te": [[1.41, 8.831, 7.569], [10.437, 14.026, 7.51], [6.258, 11.074, 10.858], [11.531, 8.951, 2.508], [9.311, 10.672, 13.67], [14.104, 14.92, 0.934], [8.81, 14.43, 0.934], [5.331, 0.288, 13.892], [14.624, 2.443, 13.17], [8.051, 7.92, 2.323], [7.794, 3.552, 13.038], [1.742, 5.921, 10.795], [7.334, 1.469, 8.826], [14.347, 13.366, 12.314], [8.388, 14.346, 11.685], [0.373, 1.978, 5.754], [0.822, 5.374, 0.401], [2.548, 0.937, 10.869], [5.598, 11.843, 1.984], [5.314, 10.865, 6.856], [2.409, 12.345, 9.432], [2.574, 5.147, 4.513], [12.739, 8.298, 6.294], [3.575, 14.189, 5.273], [5.842, 5.354, 10.048], [2.694, 12.857, 14.146], [10.811, 0.703, 3.812], [11.025, 2.0, 10.753], [3.663, 3.737, 13.668], [9.113, 5.945, 7.518], [10.381, 3.65, 4.412], [14.671, 11.301, 1.47], [11.688, 12.992, 3.89], [13.231, 9.062, 12.681], [10.084, 9.614, 9.464], [6.296, 2.371, 4.522], [7.55, 13.615, 5.24], [11.243, 3.053, 7.206], [2.794, 1.689, 1.943], [13.541, 5.713, 3.582], [2.491, 10.326, 4.48], [12.835, 5.202, 11.516], [9.344, 3.789, 1.608], [13.956, 0.464, 9.124], [5.131, 5.535, 1.78], [2.519, 9.307, 12.194], [5.345, 6.751, 5.854], [8.718, 9.7, 5.57], [14.394, 5.012, 7.542], [13.793, 11.132, 9.056], [3.55, 3.024, 7.951], [6.11, 7.515, 13.213], [10.296, 6.822, 13.803], [15.02, 12.925, 5.786]]}}, "notes_on_the_results": {"why_null": "Values of youngs_modulus_gpa, bulk_modulus_gpa and shear_modulus_gpa that aren't known to be sound are left out."}, "run_times": ["melt and quench on a learned NEP in LAMMPS, and an anneal on PET-MAD-S 1.6, 6 runs (98 to 102 atoms): 943 to 1,427 s each on 4 vCPUs (AMD EPYC).", "r²SCAN+rVV10 relaxation in our DFT code, 6 runs (98 to 102 atoms): 57 to 340 s each on 8 vCPUs (AMD EPYC).", "r²SCAN optical spectrum and HSE06 levels in our DFT code, 6 runs (98 to 102 atoms): 141 to 303 s each on 16 vCPUs (AMD EPYC, Intel Xeon)."]}